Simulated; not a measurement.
{"formula": "AmTiO3Cl", "space_group": "C2/m", "property": "magnetic ground state among collinear orders", "method": {"name": "r²SCAN", "program": "dft", "known_error": "On compounds of Ce, Yb and the actinides in our tests, it told rightly whether a magnet has a net moment or is an antiferromagnet in 29 of 41, and gave moments to 30 of 43 that have no magnetic order."}, "notes": ["The moments are spins alone, and a site's is that within a sphere whose radius is about 0.4 of its atom's shortest bond.", "A label such as O2 counts that element's sites, in the structure's order.", "The values with spin–orbit coupling rest on a further run, with no atom moved and the spins started along c. All the others leave it out.", "Nearly all the compounds of Am from which the hull is built are copies of like elements' compounds, so a missing competing phase is likelier than usual.", "A partly filled 5f shell has several states in r²SCAN, and a calculation can end in one that is up to 0.1 eV per atom above the lowest, with another gap and another ranking of the magnetic orders. In our tests against measurement, r²SCAN bound trivalent americium too weakly, by about 0.8 eV for each Am atom, and tetravalent by 0.4. So it can make americium divalent where it really isn't.", "The moments on americium are the spins alone, without the orbital moment. In trivalent americium, the usual kind, the orbital moment cancels the spin, so americium may really have no moment.", "r²SCAN puts the filled 5f levels of americium too high and the empty ones too low, so the real gap may be much wider than r²SCAN's, as it was by 1.5 to 2 eV in our tests of three dioxides.", "The ground state's two gaps alone don't show whether spin–orbit coupling has inverted the bands.", "With spin–orbit coupling a gap in r²SCAN is usually too narrow, unless the bands are inverted, so it needn't be nearer the real one than the gap without."], "caution": "Some of these results are doubtful; see the notes after them.", "structure": {"cell": {"a": 9.785, "b": 3.928, "c": 10.215, "beta": 106.64}, "sites": [["Am", "4i", 0.22, 0, 0.2044], ["Ti", "4i", 0.3795, 0, 0.5641], ["O", "4i", 0.1682, 0, 0.4397], ["O", "4i", 0.3536, 0, 0.7386], ["O", "4i", 0.4234, 0, 0.3805], ["Cl", "4i", 0.1121, 0, 0.9]], "relaxed_in": "r²SCAN", "starting_structure": "a guess, made by putting other elements into another crystal's structure, with its cell estimated from like compounds, by learned potentials and a fit to DFT's volumes"}, "values": {"magnetic_order": "ferromagnetic", "kind_of_order_is_decided_in_this_method": false, "net_moment_μB_per_formula_unit": 6.0, "magnetisation_T": 0.74, "site_moments_μB": {"Am": 5.29, "O2": -0.04}, "with_spin_orbit": {"sizes_of_spin_moments_μB": {"Am": 5.1}, "net_spin_moment_μB_per_formula_unit": 5.83}, "without_it_on_the_same_k_points": {"sizes_of_spin_moments_μB": {"Am": 5.29}, "net_spin_moment_μB_per_formula_unit": 6.0}, "list_of_orders": [{"order": "parallel spins", "energy_meV_per_magnetic_atom": 0}, {"order": "spins opposed in none of the Am–Am pairs at 3.93 Å, all at 4.80 Å, all at 5.07 Å and none at 6.22 Å", "energy_meV_per_magnetic_atom": 0.6}, {"order": "spins opposed in none of the Am–Am pairs at 3.93 Å, none at 4.80 Å, none at 5.07 Å and all at 6.22 Å", "energy_meV_per_magnetic_atom": 0.7}, {"order": "spins opposed in none of the Am–Am pairs at 3.93 Å, all at 4.80 Å, all at 5.07 Å and all at 6.22 Å", "energy_meV_per_magnetic_atom": 1.4}, {"order": "spins opposed in all of the Am–Am pairs at 3.93 Å, half at 4.80 Å, none at 5.07 Å and half at 6.22 Å", "energy_meV_per_magnetic_atom": 12.2}]}, "ground_state": {"method": "r²SCAN", "program": "dft", "energy_above_hull_meV_per_atom": 0}, "notes_on_the_results": {"notes": ["By their coarse meshes of k-points, the list's energies can be several meV off.", "The magnetic order is undecided, since the lowest states are too close to rank with confidence. One of them has opposed spins and no net moment, and the values are for another.", "This is the lowest state found from 12 collinear starts. The list's distances and energies, per Am, are from rougher runs with fewer k-points, on the structure relaxed from parallel spins. With the full k-points, and relaxed only where that promised a gain, the best other state lies 0.7 meV per Am higher. The gap depends on the order: in r²SCAN and on the same k-points, another state, with opposed spins and no net moment, has a gap that is 0.10 eV wider. The list leaves out further states, from +4.1 up."]}}